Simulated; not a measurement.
{"series": "Pb on C's site in 3C-SiC, at each charge, as a scatterer of heat", "what_changes": "the charge", "about": "These values are gathered from the members' own records, and the series may have further members that aren't given here. A pair of members is compared in the methods that have both. The methods disagree on it if two put it in opposite orders, each by more than any stated margin, and it's otherwise too close to tell if one is within that margin. Signs are counted likewise. A percentage is null where the mean size is within the margin. Agreement between methods doesn't show that they're right.", "quantities": [{"quantity": "the thermal resistivity that 1e20 defects per cm³ add at 300 K, in m K/kW", "methods_and_checks": ["Each value is from VASP's force constants in that method, our T-matrix for one defect, and phono3py's Boltzmann equation, with our own sum over the three lowest branches. HSE06 and PBEsol take part of their force constants from r²SCAN, so the three aren't independent. Scattering by free carriers is left out, and for dopants that give them the measured added resistivity is typically four times r²SCAN's. For other impurities r²SCAN's is typically off by a factor of 1.6, either way. Both missed our pass mark of 1.5. Defects nearly always lower the conductivity, so the tally of signs says little here."], "members": [{"member": "a charge of +3", "r²SCAN": 5.41, "HSE06": 5.35, "PBEsol": 5.58}, {"member": "a charge of 0", "r²SCAN": 5.41, "HSE06": 5.33, "PBEsol": 5.61}], "agreement": {"all methods": {"on_each_member's_sign": {"agree": 2, "disagree": 0}, "on_each_pair's_order": {"agree": 0, "disagree": 1}}, "HSE06 against r²SCAN": {"on_each_member's_sign": {"agree": 2, "disagree": 0}, "on_each_pair's_order": {"agree": 0, "disagree": 0, "too_close_to_tell": 1}, "mean_difference": -0.07, "mean_absolute_difference_as_percent_of_the_mean_size": 1.3, "mean_absolute_difference_in_changes_between_members_as_percent_of_their_mean_size": null}, "PBEsol against r²SCAN": {"on_each_member's_sign": {"agree": 2, "disagree": 0}, "on_each_pair's_order": {"agree": 0, "disagree": 0, "too_close_to_tell": 1}, "mean_difference": 0.185, "mean_absolute_difference_as_percent_of_the_mean_size": 3.4, "mean_absolute_difference_in_changes_between_members_as_percent_of_their_mean_size": null}}}, {"quantity": "the fall in the conductivity, as a mean over directions, at 300 K with 1e20 defects per cm³, in per cent", "methods_and_checks": ["Each value is from VASP's force constants in that method, our T-matrix for one defect, and phono3py's Boltzmann equation, with our own sum over the three lowest branches. HSE06 and PBEsol take part of their force constants from r²SCAN, so the three aren't independent. Scattering by free carriers is left out, and for dopants that give them the measured added resistivity is typically four times r²SCAN's. For other impurities r²SCAN's is typically off by a factor of 1.6, either way. Both missed our pass mark of 1.5. Defects nearly always lower the conductivity, so the tally of signs says little here."], "members": [{"member": "a charge of +3", "r²SCAN": 72.1, "HSE06": 73.5, "PBEsol": 72.1}, {"member": "a charge of 0", "r²SCAN": 72.1, "HSE06": 73.4, "PBEsol": 72.2}], "agreement": {"margin": 1.0, "all methods": {"on_each_member's_sign": {"agree": 2, "disagree": 0}, "on_each_pair's_order": {"agree": 0, "disagree": 0, "too_close_to_tell": 1}}, "HSE06 against r²SCAN": {"on_each_member's_sign": {"agree": 2, "disagree": 0}, "on_each_pair's_order": {"agree": 0, "disagree": 0, "too_close_to_tell": 1}, "mean_difference": 1.35, "mean_absolute_difference_as_percent_of_the_mean_size": 1.9, "mean_absolute_difference_in_changes_between_members_as_percent_of_their_mean_size": null}, "PBEsol against r²SCAN": {"on_each_member's_sign": {"agree": 2, "disagree": 0}, "on_each_pair's_order": {"agree": 0, "disagree": 0, "too_close_to_tell": 1}, "mean_difference": 0.05, "mean_absolute_difference_as_percent_of_the_mean_size": 0.1, "mean_absolute_difference_in_changes_between_members_as_percent_of_their_mean_size": null}}}, {"quantity": "the guest's mean stiffness against being moved alone, as a change in per cent from that of the atom that it replaces", "methods_and_checks": ["Each value is from VASP's force constants in that method, our T-matrix for one defect, and phono3py's Boltzmann equation, with our own sum over the three lowest branches. HSE06 and PBEsol take part of their force constants from r²SCAN, so the three aren't independent. Scattering by free carriers is left out, and for dopants that give them the measured added resistivity is typically four times r²SCAN's. For other impurities r²SCAN's is typically off by a factor of 1.6, either way. Both missed our pass mark of 1.5."], "members": [{"member": "a charge of +3", "r²SCAN": -31.0, "HSE06": -34.0, "PBEsol": -34.0}, {"member": "a charge of 0", "r²SCAN": 2.0, "HSE06": 0.0, "PBEsol": -4.0}], "agreement": {"margin": 2.0, "all methods": {"on_each_member's_sign": {"agree": 1, "disagree": 0, "too_close_to_tell": 1}, "on_each_pair's_order": {"agree": 1, "disagree": 0}}, "HSE06 against r²SCAN": {"on_each_member's_sign": {"agree": 1, "disagree": 0, "too_close_to_tell": 1}, "on_each_pair's_order": {"agree": 1, "disagree": 0}, "mean_difference": -2.5, "mean_absolute_difference_as_percent_of_the_mean_size": 15.2, "mean_absolute_difference_in_changes_between_members_as_percent_of_their_mean_size": 3.0}, "PBEsol against r²SCAN": {"on_each_member's_sign": {"agree": 1, "disagree": 0, "too_close_to_tell": 1}, "on_each_pair's_order": {"agree": 1, "disagree": 0}, "mean_difference": -4.5, "mean_absolute_difference_as_percent_of_the_mean_size": 27.3, "mean_absolute_difference_in_changes_between_members_as_percent_of_their_mean_size": 9.1}}}]}